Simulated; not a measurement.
{"formula": "CuMn2Se2S2", "space_group": "F-43m", "property": "electric field gradients and quadrupole couplings", "method": {"name": "r²SCAN", "program": "dft", "known_error": "In our tests on 74 crystals, none a known magnet or with a U, 83 quadrupole couplings lay typically 10% from the measured ones, but small ones can be far off, and in four salts with nearly degenerate d orbitals Fe's Mössbauer splittings were mostly 1.6 to 3 times too large."}, "notes": ["The gradients are for atoms at rest. Vzz is the tensor's principal value of largest size. A coupling is the size of eQVzz/h, for the isotope's tabulated quadrupole moment Q (Stone, IAEA, INDC(NDS)-0833, 2021). A site's number counts its element's sites in the structure's order.", "The gradients are those of the magnetic state, whose order, uneven filling of the orbitals or slight distortion can give a site a gradient or an asymmetry that the structure's symmetry forbids. Where it makes a site's atoms differ, the largest is given. An NQR line leaves out the hyperfine field of that order, which would split it.", "The remaining notes are on the crystal's structure and ground state.", "Without a U, r²SCAN can turn an insulating sulfide or selenide with moments into a metal, as r²SCAN did GaV₄S₈ in our tests, though most such metals had no gap in HSE06 either.", "r²SCAN can give a metal moments that are too large, or that the real one lacks, and can choose the wrong order."], "caution": "Some of these results are doubtful; see the notes after them.", "values": {"sites": {"Cu1": {"Vzz_1e21_V_per_m2": 0.0}, "Cu2": {"Vzz_1e21_V_per_m2": 0.0}, "Mn": {"Vzz_1e21_V_per_m2": 0.02}, "Se": {"Vzz_1e21_V_per_m2": -1.12, "asymmetry": 0.0}, "S": {"Vzz_1e21_V_per_m2": 1.93, "asymmetry": 0.0, "isotope": "33S", "quadrupole_coupling_size_MHz": 3.24, "highest_NQR_line_MHz": 1.62}}}, "structure": {"cell": {"a": 10.18}, "sites": [["Cu", "4a", 0, 0, 0], ["Cu", "4c", 0.25, 0.25, 0.25], ["Mn", "16e", 0.619, 0.619, 0.619], ["Se", "16e", 0.8677, 0.8677, 0.8677], ["S", "16e", 0.3814, 0.3814, 0.3814]], "relaxed_in": "r²SCAN", "starting_structure": "a guess, made by putting other elements into another crystal's structure, and relaxing or resizing it with learned potentials"}, "ground_state": {"method": "r²SCAN", "program": "dft", "energy_above_hull_meV_per_atom": 8, "magnetic_order": "ferromagnetic"}, "notes_on_the_results": {"notes": ["Among the atoms of Mn, Vzz lies along 4 different directions.", "By Löwdin's projections, Mn's d orbitals hold 5.37 electrons, and dxy + dx²−y² − (dxz + dyz)/2 − dz² is −0.01, with z along the axis of Vzz. These counts move charge from anions to cations, so they compare only between sites with like neighbours, and to about 0.03 electron. A positive imbalance makes Vzz more positive, but uneven p orbitals, which aren't counted, often outweigh it.", "At Se and S, a coarser mesh of k-points may change the gradient by up to a quarter, or by 0.04 × 10²¹ V/m² where it is small.", "At Mn the asymmetry comes out as 0.00, with Vzz along ⟨111⟩, and 55Mn's coupling and highest NQR line as 0.146 and 0.044 MHz. Only Vzz is given as a value, and it shows only that the gradient is near zero, since in a metal so small a one may be mostly the k-mesh's noise.", "The remaining notes are on the crystal's structure and ground state.", "The Mn ions lie on a symmetry axis and, by a rough count from the net moment, may have their d level partly filled, and no run started from a Jahn–Teller distortion that alternates from ion to ion. So r²SCAN could have missed a gap that needs such a distortion, or an order of the orbitals or charges."]}, "run_times": {"this_property": ["r²SCAN single point with electric field gradients (14 atoms, 9×9×9 k-mesh, spin-polarised): 42 s on 16 vCPUs (AMD EPYC).", "r²SCAN single point with electric field gradients (14 atoms, 7×7×7 k-mesh, spin-polarised): 98 s on 4 vCPUs (AMD EPYC).", "r²SCAN single point (14 atoms, 8×8×8 k-mesh, spin-polarised): 46 s on 16 vCPUs (AMD EPYC).", "Together these used 30 vCPU-minutes."]}}